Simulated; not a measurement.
{"material": "amorphous Sc₀.₉Si₀.₁O₁.₅₅ on Ge", "family": "amorphous insulators on silicon, germanium and other cubic channels", "design": {"channel": "Ge", "host": "Sc", "guest": "Si", "share": 0.1, "nitrogen": 0}, "what": "one cell of amorphous Sc₀.₉Si₀.₁O₁.₅₅", "formula": "Sc38O65Si4", "method": "Quenched from the melt with the learned potential PET-MAD, which also gave the vibrations, and relaxed with its cell in r²SCAN (our DFT code). The gap with vibrations is from one snapshot, so its difference from the gap at rest is noisy. A gap is at Γ. It passes over one filled level for every 20 anions, and up to as many empty ones that are spread over fewer than ten atoms. Our DFT code is version 0.2.0, and VASP is version 6.6.1, in our patched build r10. PET-MAD gives forces in two ways, as the gradient of its energy and by a quicker direct prediction, which needn't agree with it. This cell was quenched with the gradient, and the glasses in the method's own check against measurements with the direct forces. The optical permittivity is from r²SCAN in VASP.", "check_against_measurements": {"summary": "This method failed its check, against internal photoemission from one group on 12 channels and photoemission from seven groups on silicon. Between channels, a change in the insulator's conduction edge over the channel's valence edge was 0.68 eV off (root mean square), where 0.5 was allowed and predicting no change gives 0.70. A change of insulator was 0.69 eV off for electrons, against 0.64, and 0.87 for holes, against 0.92. Without silica, both were about twice as far off as predicting no change. Against internal photoemission, the conduction edges of insulators other than silica lay 0.5 eV too low on silicon, on average, and 0.5 eV too high on germanium. Barriers for holes were 0.7 eV too high on average, and Al₂O₃'s and HfO₂'s on silicon 0.9 to 2.3 eV too high. Nine of the alloy channels weren't compared, SiGe among them. The channel's gap, which the barrier for electrons subtracts, is unchecked, as are the density, the permittivity and the bonds.", "properties": {}}, "caveats": ["By our own rule, a cell is partly crystallised if its cations' strongest Bragg peak is over half a perfect crystal's. Glassy ones have 0.15 to 0.4 of it, and some lie between.", "The hybrid's gaps of these glasses can miss those of real films by about 2 eV either way. Silica's is 9.9 eV against a measured 8.9 (Afanas'ev and Stesmans, 2000)."], "quench_ps": 13.8, "partly_crystallised": false, "density_g_cm3": 3.488, "optical_permittivity_zz": 3.907, "gap_ev": {"r2scan": 4.387, "hse06": 5.484, "dielectric_dependent_pbe0": 6.292, "dielectric_dependent_pbe0_with_vibrations": 5.95}, "cations": {"Sc": {"anions_around": 5.789, "median_bond_angstrom": 2.106}, "Si": {"anions_around": 4.0, "median_bond_angstrom": 1.634}}, "largest_force_left_ev_angstrom": 0.031, "structure_from_learned_potential": {"lattice_angstrom": [[11.069, 0.0, 0.0], [0.0, 11.069, 0.0], [0.0, 0.0, 11.069]], "sites_fractional": [["Sc", 0.0689, 0.2759, 0.8035], ["Sc", 0.0021, 0.7943, 0.9188], ["Sc", 0.3691, 0.0503, 0.2365], ["Si", 0.2277, 0.6495, 0.4785], ["O", 0.3819, 0.7364, 0.7486], ["Sc", 0.0448, 0.5467, 0.7834], ["Si", 0.731, 0.3418, 0.1938], ["Sc", 0.8475, 0.524, 0.4054], ["O", 0.4138, 0.8832, 0.2792], ["O", 0.2285, 0.2525, 0.5276], ["O", 0.2796, 0.8944, 0.8755], ["Sc", 0.4282, 0.9168, 0.4765], ["O", 0.226, 0.7723, 0.1093], ["Sc", 0.2928, 0.7279, 0.9471], ["O", 0.0605, 0.9726, 0.951], ["O", 0.2278, 0.4321, 0.2379], ["O", 0.9188, 0.1647, 0.8769], ["O", 0.7993, 0.4667, 0.2343], ["O", 0.2993, 0.5282, 0.5156], ["Sc", 0.9628, 0.0218, 0.3671], ["O", 0.0163, 0.9632, 0.5476], ["Sc", 0.3273, 0.7352, 0.2551], ["O", 0.7766, 0.8343, 0.5831], ["O", 0.3884, 0.571, 0.9362], ["O", 0.9406, 0.6206, 0.9307], ["Sc", 0.9497, 0.7791, 0.587], ["Sc", 0.7288, 0.7888, 0.4043], ["Sc", 0.971, 0.0306, 0.744], ["O", 0.3017, 0.9407, 0.6244], ["Sc", 0.9945, 0.3143, 0.5204], ["Sc", 0.7023, 0.8672, 0.7576], ["O", 0.9451, 0.2167, 0.6635], ["O", 0.1336, 0.2179, 0.9731], ["O", 0.0248, 0.8514, 0.7446], ["O", 0.5627, 0.7891, 0.4601], ["O", 0.2616, 0.3934, 0.8183], ["Sc", 0.2216, 0.0653, 0.9098], ["O", 0.7748, 0.9803, 0.3821], ["O", 0.8088, 0.391, 0.5117], ["Sc", 0.0248, 0.7302, 0.2645], ["Sc", 0.7899, 0.2308, 0.7592], ["O", 0.724, 0.5519, 0.014], ["O", 0.909, 0.6248, 0.691], ["O", 0.353, 0.3577, 0.0464], ["Sc", 0.5016, 0.6196, 0.451], ["Sc", 0.0969, 0.9508, 0.1304], ["O", 0.0878, 0.4105, 0.6608], ["Sc", 0.659, 0.0713, 0.2628], ["O", 0.8193, 0.8213, 0.8927], ["O", 0.1533, 0.6826, 0.8504], ["Sc", 0.1716, 0.0753, 0.545], ["O", 0.5754, 0.9127, 0.8908], ["O", 0.1454, 0.1078, 0.743], ["O", 0.4939, 0.3956, 0.8507], ["O", 0.3074, 0.0536, 0.4185], ["Sc", 0.2154, 0.2633, 0.1304], ["Sc", 0.6195, 0.3764, 0.5373], ["O", 0.3422, 0.7407, 0.4558], ["O", 0.2437, 0.067, 0.1094], ["O", 0.7321, 0.2322, 0.2848], ["O", 0.0347, 0.1672, 0.4295], ["Si", 0.0835, 0.449, 0.2487], ["Si", 0.3631, 0.4263, 0.9186], ["Sc", 0.4947, 0.601, 0.7617], ["O", 0.9969, 0.4092, 0.8996], ["Sc", 0.4204, 0.4067, 0.2351], ["Sc", 0.6488, 0.5924, 0.1955], ["O", 0.6776, 0.5969, 0.3856], ["O", 0.3504, 0.2373, 0.2653], ["O", 0.7851, 0.0342, 0.7169], ["O", 0.4383, 0.2993, 0.6133], ["O", 0.9813, 0.0783, 0.1838], ["Sc", 0.6866, 0.0412, 0.5531], ["O", 0.0239, 0.5641, 0.1756], ["Sc", 0.2062, 0.8112, 0.7094], ["Sc", 0.4324, 0.9296, 0.7734], ["O", 0.5546, 0.9592, 0.6416], ["Sc", 0.5874, 0.0636, 0.9853], ["O", 0.733, 0.0193, 0.0921], ["Sc", 0.9159, 0.4853, 0.0459], ["O", 0.8012, 0.3132, 0.0648], ["O", 0.1733, 0.6515, 0.3427], ["O", 0.547, 0.5307, 0.6031], ["O", 0.5181, 0.0909, 0.1461], ["Sc", 0.5071, 0.2243, 0.7589], ["O", 0.6441, 0.2075, 0.8873], ["O", 0.0366, 0.3369, 0.159], ["Sc", 0.9551, 0.1921, 0.0498], ["O", 0.5962, 0.3918, 0.1501], ["O", 0.4614, 0.5985, 0.252], ["O", 0.0207, 0.4449, 0.3819], ["O", 0.9073, 0.7065, 0.4066], ["Sc", 0.6551, 0.3859, 0.9524], ["O", 0.1343, 0.6973, 0.5801], ["O", 0.6539, 0.2153, 0.63], ["Sc", 0.3964, 0.2183, 0.4449], ["O", 0.5048, 0.3772, 0.3946], ["O", 0.9571, 0.8138, 0.1088], ["Sc", 0.2718, 0.3893, 0.6266], ["O", 0.7478, 0.4178, 0.8046], ["O", 0.64, 0.6908, 0.7811], ["O", 0.4116, 0.1022, 0.8508], ["Sc", 0.783, 0.8519, 0.0702], ["O", 0.0821, 0.8947, 0.3058], ["O", 0.5446, 0.0794, 0.4186], ["Sc", 0.7864, 0.6022, 0.829], ["O", 0.706, 0.7609, 0.2056]]}, "structure_after_r2scan": {"lattice_angstrom": [[11.154, -0.025, 0.115], [-0.025, 11.237, -0.095], [0.115, -0.095, 10.868]], "sites_fractional": [["Sc", 0.0592, 0.2714, 0.801], ["Sc", 0.0005, 0.7929, 0.9146], ["Sc", 0.3654, 0.0499, 0.2321], ["Si", 0.2321, 0.6465, 0.475], ["O", 0.3847, 0.7386, 0.7527], ["Sc", 0.051, 0.5436, 0.784], ["Si", 0.7309, 0.3421, 0.1961], ["Sc", 0.8475, 0.5266, 0.4101], ["O", 0.4128, 0.8848, 0.2754], ["O", 0.2365, 0.2476, 0.5308], ["O", 0.2766, 0.8959, 0.876], ["Sc", 0.4284, 0.9167, 0.4734], ["O", 0.2241, 0.7744, 0.1141], ["Sc", 0.291, 0.732, 0.9467], ["O", 0.0581, 0.9715, 0.9484], ["O", 0.2258, 0.4286, 0.2405], ["O", 0.9157, 0.1645, 0.8784], ["O", 0.7995, 0.4659, 0.2363], ["O", 0.3008, 0.5262, 0.5088], ["Sc", 0.9593, 0.0234, 0.3719], ["O", 0.0107, 0.9678, 0.549], ["Sc", 0.3341, 0.734, 0.2525], ["O", 0.7817, 0.8205, 0.5871], ["O", 0.3922, 0.5801, 0.9472], ["O", 0.9366, 0.6201, 0.9259], ["Sc", 0.9537, 0.7718, 0.5843], ["Sc", 0.7324, 0.7882, 0.4054], ["Sc", 0.9667, 0.0249, 0.7398], ["O", 0.3024, 0.9386, 0.6226], ["Sc", 0.9876, 0.3155, 0.5192], ["Sc", 0.7009, 0.8628, 0.7576], ["O", 0.9377, 0.2168, 0.6614], ["O", 0.1321, 0.2189, 0.9699], ["O", 0.0288, 0.8499, 0.7397], ["O", 0.5641, 0.7917, 0.4534], ["O", 0.2664, 0.4181, 0.8167], ["Sc", 0.2163, 0.066, 0.9045], ["O", 0.7713, 0.9815, 0.387], ["O", 0.8043, 0.3924, 0.5119], ["Sc", 0.0339, 0.7298, 0.2592], ["Sc", 0.7852, 0.2247, 0.7615], ["O", 0.7252, 0.548, 0.0134], ["O", 0.9163, 0.6162, 0.6835], ["O", 0.352, 0.3623, 0.0452], ["Sc", 0.5043, 0.6237, 0.4523], ["Sc", 0.0942, 0.9526, 0.1298], ["O", 0.0885, 0.4028, 0.6597], ["Sc", 0.6583, 0.0732, 0.2664], ["O", 0.822, 0.8307, 0.8917], ["O", 0.1525, 0.6848, 0.8508], ["Sc", 0.1706, 0.0778, 0.542], ["O", 0.5711, 0.9158, 0.8901], ["O", 0.1373, 0.1068, 0.7383], ["O", 0.4961, 0.4037, 0.8534], ["O", 0.3093, 0.053, 0.4163], ["Sc", 0.2161, 0.2645, 0.1296], ["Sc", 0.6159, 0.3777, 0.5414], ["O", 0.3455, 0.7387, 0.4557], ["O", 0.2397, 0.069, 0.1066], ["O", 0.7308, 0.2333, 0.2862], ["O", 0.0379, 0.1688, 0.4298], ["Si", 0.0826, 0.4475, 0.2487], ["Si", 0.3656, 0.4383, 0.9218], ["Sc", 0.4966, 0.6055, 0.7679], ["O", 0.999, 0.4103, 0.9007], ["Sc", 0.4203, 0.4052, 0.2383], ["Sc", 0.6517, 0.591, 0.1963], ["O", 0.6799, 0.599, 0.3886], ["O", 0.3511, 0.2366, 0.2632], ["O", 0.7803, 0.0327, 0.7162], ["O", 0.4399, 0.3044, 0.6159], ["O", 0.9761, 0.0761, 0.1849], ["Sc", 0.6793, 0.0459, 0.5555], ["O", 0.0263, 0.5599, 0.1737], ["Sc", 0.2095, 0.8102, 0.7075], ["Sc", 0.4306, 0.9325, 0.7736], ["O", 0.5547, 0.9518, 0.6383], ["Sc", 0.5962, 0.062, 0.9883], ["O", 0.7336, 0.0169, 0.0962], ["Sc", 0.9131, 0.4865, 0.0453], ["O", 0.8019, 0.3133, 0.0638], ["O", 0.1793, 0.6528, 0.3379], ["O", 0.5444, 0.5335, 0.6054], ["O", 0.5197, 0.0904, 0.1486], ["Sc", 0.5021, 0.2292, 0.7639], ["O", 0.6373, 0.2096, 0.8916], ["O", 0.0368, 0.3332, 0.1625], ["Sc", 0.9547, 0.1928, 0.0542], ["O", 0.5978, 0.3902, 0.1523], ["O", 0.4653, 0.5962, 0.2543], ["O", 0.0185, 0.4479, 0.3847], ["O", 0.912, 0.7056, 0.4017], ["Sc", 0.654, 0.3859, 0.955], ["O", 0.1383, 0.693, 0.5798], ["O", 0.6492, 0.2151, 0.6326], ["Sc", 0.4001, 0.2159, 0.4452], ["O", 0.5067, 0.3733, 0.3947], ["O", 0.9606, 0.8118, 0.1069], ["Sc", 0.2731, 0.3913, 0.6244], ["O", 0.7493, 0.4113, 0.802], ["O", 0.6456, 0.6878, 0.7871], ["O", 0.4019, 0.1046, 0.8418], ["Sc", 0.7884, 0.8524, 0.0736], ["O", 0.0766, 0.8968, 0.3073], ["O", 0.5427, 0.0806, 0.422], ["Sc", 0.7883, 0.5908, 0.8198], ["O", 0.7103, 0.7571, 0.2052]]}, "run_times": ["r²SCAN and HSE06 on the channel's crystal in our DFT code (8 atoms): 44 s on 16 vCPUs (Intel Xeon).", "melt and quench of the insulator on the channel with PET-MAD, 10 runs (234 atoms): 520 to 1,463 s each on 16 vCPUs (AMD EPYC, Intel Xeon).", "r²SCAN relaxation of the stack in our DFT code, 10 runs (234 atoms): 180 to 473 s each on 16 vCPUs (AMD EPYC, Intel Xeon).", "melt, quench and vibrations of the glass with PET-MAD, on its energy's gradient, 6 runs (107 atoms): 3,267 to 3,553 s each on 4 vCPUs (AMD EPYC).", "r²SCAN relaxation of the glass in our DFT code, 6 runs (107 atoms): 120 to 359 s each on 16 vCPUs (AMD EPYC, Intel Xeon).", "levels of the glass in our DFT code, once with HSE06 and twice with dielectric-dependent PBE0, 6 runs (107 atoms): 250 to 1,252 s each on 16 vCPUs (AMD EPYC, Intel Xeon)."]}